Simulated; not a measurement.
{"molecule": "Ge(allyl)Cl3", "what": "The cross section and rate for the ionisation of (allyl)trichlorogermane by electrons, with its polarisability, in the gas", "formula": "C3H5Cl3Ge", "ligands": {"allyl": "allyl"}, "about": "Each species is calculated as one molecule in vacuum, in its lowest form found. Molecules are chosen to fill series, and some have never been made.", "series": ["The ions of M(allyl)Cl3, in the gas", "The ions of GeCl3X, in the gas"], "method": {"structure": "The lowest form found of the neutral, a singlet, from starts that the learned potential OrbMol-v2 proposed. It was relaxed in ωB97X-D3(BJ), in PySCF.", "cross_section": "The binary-encounter-Bethe (BEB) model of Kim and Rudd (Phys. Rev. A 50, 3954), a formula with no fitted constant, on the binding and kinetic energies of Hartree–Fock orbitals from PySCF 2.15.1. Those are in def2-TZVP. The level with the largest share (98%) of the orbital that ωB97X-D3(BJ)'s ion lacks is moved to ωB97M-V's vertical ionisation energy, as is any that lies above that, and the others keep Hartree–Fock's energies, which are often too deep. The rates depend strongly on those levels, so they're rougher than the peak. It's the total over all the ions that a collision gives, but leaves out excitation followed by autoionisation. Orbitals of like energies are listed together. Atoms beyond Ne have that basis uncontracted, and SBKJC core potentials, after Huo and Kim (Chem. Phys. Lett. 319, 576). Ionisation from those cores is left out.", "on_G₀W₀'s_levels": "The same sum, on ωB97X-D3(BJ)'s orbitals in that basis, with their binding energies from PySCF's G₀W₀ (density-fitted, by analytic continuation), and with no level moved. Each estimates a band of the photoelectron spectrum, without spin–orbit coupling, though beyond about 20 eV a real band often breaks up into satellites. Levels that DFT puts deeper than 40 eV only keep DFT's energies, and are marked so. A level's make-up is Löwdin's, in the free atoms' orbitals.", "dipole_and_polarisability": "ωB97M-V without its VV10 term, in PySCF, with all electrons in x2c-TZVPPall and diffuse functions. The polarisability is the electronic part alone, from the dipole in small static fields."}, "checks_against_measurements": ["On 13 measured peak cross sections of main-group molecules (etchants, CO2 and halides of Si, Ga, Ge and Sn), BEB on Hartree–Fock's levels is off by a mean of 1.54 Å² (20.6%), and it misses the limits that were set beforehand (20% in values, 50% in their differences, and 85% of those with the right sign). Its mean signed error is -9.8%, and its largest is 3.71 Å². Its differences between related molecules are 38% off, and 10 of the 11 that are clearly not zero have the right sign. On those 13, BEB on G₀W₀'s levels is off by 22.7%, and misses the limits too. On 7 more (alcohols, oxides of nitrogen and C2H2), which are too few to judge, the two are off by 12.5% and 20.6%, or 16.1% and 19.5% with a rough value for SiMe4.", "The rates, and the cross sections away from the peak, aren't checked.", "On 240 measured photoelectron bands up to 20 eV, of 50 small closed-shell molecules with no metal (matched in order), G₀W₀ is off by a mean of 0.24 eV (1.6%) and at most 1.0 eV, which passes the limit of 3% that was set beforehand. On 58 measured first bands of closed shells, many with heavy atoms, G₀W₀ is off by a mean of 0.15 eV (1.3%) and at most 0.5 eV, which passes the limit of 3% that was set beforehand. Radicals' aren't checked.", "On 16 measured polarisabilities (of hydrides, halides, three metallocenes and OsO4), ωB97M-V is off by a mean of 0.31 Å³ (3.6%), which passes the limit of 6% that was set beforehand, as do its trends. It had no case like this one, so this counts as unchecked."], "vertical_ionisation_energy_eV": {"ωB97M-V": 9.84, "PBE0-D3(BJ)": 9.67, "r²SCAN-D4": 9.51, "B2GP-PLYP-D3(BJ)": 9.88, "CCSD(T)": 10.06}, "Hartree–Fock_orbitals_[binding_eV,kinetic_eV,electrons]": [[10.2, 27.8, 2, "moved to the ionisation energy"], [12.6, 24.9, 6], [12.7, 24.5, 2], [13.3, 22.8, 4], [14.2, 29.9, 2], [14.7, 25.0, 2], [15.0, 22.1, 4], [15.8, 27.2, 2], [16.9, 30.7, 2], [18.2, 26.5, 2], [19.4, 18.5, 2], [21.4, 32.4, 2], [26.2, 36.7, 2], [29.6, 16.4, 4], [29.8, 33.7, 2], [30.9, 14.1, 2], [306.3, 435.9, 6]], "BEB_cross_section_Å²": {"10 eV": 0.0235, "12 eV": 0.329, "15 eV": 1.91, "20 eV": 6.22, "30 eV": 12.4, "50 eV": 17.5, "70 eV": 18.5, "100 eV": 17.9, "200 eV": 14.0, "500 eV": 8.06, "1000 eV": 4.84}, "its_peak": {"eV": 72, "Å²": 18.5}, "BEB_rate_coefficient_for_Maxwellian_electrons_m³_per_s": {"kT = 2 eV": {"value": 3e-16, "with_the_methods'_highest_and_lowest_ionisation_energies": [2.8e-16, 3.3e-16]}, "kT = 3 eV": {"value": 2.9e-15, "with_the_methods'_highest_and_lowest_ionisation_energies": [2.8e-15, 3e-15]}, "kT = 5 eV": {"value": 2.1e-14, "with_the_methods'_highest_and_lowest_ionisation_energies": [2.1e-14, 2.2e-14]}, "kT = 10 eV": {"value": 1.2e-13, "with_the_methods'_highest_and_lowest_ionisation_energies": [1.2e-13, 1.2e-13]}}, "on_G₀W₀'s_levels": {"G₀W₀_levels_[binding_eV,kinetic_eV,electrons,make-up]": [[10.1, 29.5, 2, "81% C 2p"], [11.9, 24.8, 6, "97% Cl 3p"], [12.0, 26.2, 2, "71% Cl 3p, 25% C 2p"], [12.5, 22.9, 4, "98% Cl 3p"], [13.3, 30.5, 2, "52% C 2p, 36% H 1s"], [13.8, 28.0, 2, "39% Cl 3p, 34% C 2p"], [14.1, 22.7, 4, "60% Cl 3p"], [14.7, 25.4, 2, "42% C 2p, 28% Cl 3p"], [15.6, 30.4, 2, "67% C 2p, 21% H 1s"], [16.8, 26.9, 2, "64% C 2p, 25% H 1s"], [17.9, 19.5, 2, "34% Cl 3p, 23% Ge 4s"], [19.3, 32.4, 2, "36% C 2p, 28% H 1s"], [22.9, 37.5, 2, "47% C 2s, 21% C 2p"], [25.0, 15.8, 4, "83% Cl 3s"], [25.5, 36.1, 2, "57% C 2s"], [26.3, 13.4, 2, "67% Cl 3s"], [280.3, 435.4, 6, "99% C 1s", "DFT's"]], "BEB_cross_section_Å²": {"12 eV": 0.308, "15 eV": 2.71, "20 eV": 7.69, "30 eV": 14.6, "50 eV": 20.0, "70 eV": 20.8, "100 eV": 20.0, "200 eV": 15.4, "500 eV": 8.81, "1000 eV": 5.28}, "its_peak": {"eV": 69, "Å²": 20.9}, "BEB_rate_coefficient_for_Maxwellian_electrons_m³_per_s": {"kT = 2 eV": 3.8e-16, "kT = 3 eV": 3.6e-15, "kT = 5 eV": 2.6e-14, "kT = 10 eV": 1.4e-13}, "agreement": "Its first level, at 10.09 eV, is 3% above ωB97M-V's vertical ionisation energy. Its peak is 12% above that on Hartree–Fock's levels, and its rate at kT = 3 eV is 27% above theirs."}, "in_ωB97M-V": {"dipole_moment_D": 2.64, "mean_polarisability_Å³": 16.2}, "atoms_in_ωB97X-D3(BJ)_Å": "Ge 0.000 0.000 0.000; C 1.915 0.294 0.002; C 2.627 -0.917 0.521; C 3.130 -1.015 1.744; H 2.195 0.531 -1.027; H 2.093 1.173 0.625; H 2.690 -1.764 -0.158; H 3.071 -0.193 2.450; H 3.617 -1.923 2.080; Cl -0.503 -1.776 -1.060; Cl -1.033 1.618 -0.923; Cl -0.747 -0.197 1.980", "run_times": ["ωB97X-D3(BJ) relaxations of a neutral species, with its vibrations, and its single points in four functionals and with spin–orbit coupling, and its ions at that structure, its Hartree–Fock orbitals and its dipole in small fields, in PySCF (12 atoms): 1,216 s on 8 vCPUs (Intel Xeon).", "ωB97X-D3(BJ) single points of a neutral and its cation, with the neutral's Hartree–Fock orbitals and G0W0 levels, in PySCF (12 atoms): 224 s on 8 vCPUs (AMD EPYC)."]}